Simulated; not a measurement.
{"formula": "Sc2In", "space_group": "P-62m", "property": "orbital make-up of the electronic states", "method": {"name": "r²SCAN, with Löwdin's projections of the states", "program": "our DFT code", "known_error": "In our tests on 61 crystals, our DFT code and VASP agreed within 0.05 eV on a centre and 1 point on a share nine times in ten, but another choice of orbitals often changes a share by 10 to 60% of itself, and typically moves a centre by 0.1 eV, or by 0.3 for an early metal's d and 0.7 for a metal's p."}, "notes": ["Our DFT code projects the states on free atoms' orbitals, made orthogonal by Löwdin's method, and our own script averages over energy, so counts and shares are approximate.", "A shell's centre is the mean energy of the middle 80% of its filled states, over all its element's atoms, and its marks are the means around their 10% and 90% points. Its count includes its share of the bonds, so a formally empty shell has one too.", "Energies are from the Fermi level, and states are counted down to −17 eV. A shell may have gaps between its marks, so its centre is a mean and needn't be a level. Weight in a distant band can pull a mark far out, and the centre too.", "Densities of states are of both spins, and are converged to about 5%, except beside narrow peaks and in dips. Those at the Fermi level are averaged over about 0.1 eV, so beside a steep edge they take in its tail.", "The rest of the states lies in shells that aren't named, such as most elements' outer s, or in no orbital, as between the atoms. Most metals' empty p shells aren't projected on, so their neighbours' counts and shares take in part of that weight.", "The d shell of Sc is wide enough to take in part of the neighbours' states, so its weight in the filled states and at the Fermi level can be too high.", "These states are calculated without spin–orbit coupling, which would split In 5p.", "The remaining notes are on the crystal's structure and ground state.", "r²SCAN can give a metal moments that are too large, or that the real one lacks, and can choose the wrong order."], "caution": "The crystal's structure or ground state is in some doubt; see the notes after the results.", "values": {"filled_shells": {"Sc 3d": {"electrons_per_atom": 1.8, "centre_eV": -1.16, "lower_mark_eV": -3.8, "upper_mark_eV": -0.2}, "In 5s": {"electrons_per_atom": 1.3, "centre_eV": -5.86, "lower_mark_eV": -7.1, "upper_mark_eV": -3.3}, "In 5p": {"electrons_per_atom": 2.8, "centre_eV": -1.96, "lower_mark_eV": -4.2, "upper_mark_eV": -0.8}}, "states_at_the_fermi_level_per_eV_per_atom": 0.67, "mean_states_per_eV_per_atom_in_ranges_from_the_fermi_level": {"−1.5 to 0 eV": 0.9, "−0.3 to 0 eV": 0.77, "0 to 0.3 eV": 0.68, "0 to 1.5 eV": 1.15}, "shares_at_the_fermi_level_percent": {"Sc 3d": 84, "In 5p": 9, "In 5s": 1, "the rest": 7}, "states_at_the_fermi_level_per_eV_per_atom_of_its_element": {"Sc 3d": 0.84, "In 5s": 0.012, "In 5p": 0.18}}, "structure": {"cell": {"a": 8.343, "c": 3.529}, "sites": [["Sc", "3f", 0.3821, 0, 0], ["Sc", "3g", 0.7153, 0, 0.5], ["In", "1a", 0, 0, 0], ["In", "2d", "1/3", "2/3", 0.5]], "relaxed_in": "r²SCAN", "starting_structure": "a calculated one from the Alexandria database"}, "ground_state": {"method": "r²SCAN", "program": "our DFT code", "energy_above_hull_meV_per_atom": 58, "magnetic_order": "ferromagnetic"}, "notes_on_the_results": {"notes": ["Within 1.5 eV of the Fermi level the density of states, per eV and atom and averaged over about 0.1 eV, is highest (1.51) at +1.35 eV. Within 1.5 eV of the Fermi level it is lowest (0.63) at +0.10 eV.", "The remaining notes are on the crystal's structure and ground state.", "The crystal lies 58 meV per atom above another structure of this formula, one from the Materials Project in space group P6_3/mmc."]}, "run_times": {"this_property": ["Our DFT code, r²SCAN single point with density of states (9 atoms, 250 k-points, 1,539-point k-mesh for the density of states, spin-polarised): 98 s on 16 vCPUs (Intel Xeon)."]}}